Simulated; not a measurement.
{"formula": "CoNiZn2", "space_group": "I4/mmm", "property": "electric field gradients and quadrupole couplings", "method": {"name": "r²SCAN", "program": "our DFT code", "known_error": "In our tests on 74 crystals, none a known magnet or with a U, 83 quadrupole couplings lay typically 10% from the measured ones, but small ones can be far off, and in four salts with nearly degenerate d orbitals Fe's Mössbauer splittings were mostly 1.6 to 3 times too large."}, "notes": ["The gradients are for atoms at rest. Vzz is the tensor's principal value of largest size. A coupling is the size of eQVzz/h, for the isotope's tabulated quadrupole moment Q (Stone, IAEA, INDC(NDS)-0833, 2021).", "The gradient at Ni is less sure than the known error says. In our repeats of gradients over 0.3 × 10²¹ V/m² that passed our other checks, our DFT code's and VASP's sizes differed by over a quarter at 17 of 48 sites of Ni and 12 of 44 of Ir, against 4% of all others.", "The gradients are those of the magnetic state, whose order, uneven filling of the orbitals or slight distortion can give a site a gradient or an asymmetry that the structure's symmetry forbids. Where it makes a site's atoms differ, the largest is given. An NQR line leaves out the hyperfine field of that order, which would split it.", "The remaining notes are on the crystal's structure and ground state.", "r²SCAN puts the magnetic metals Cr, Fe and Co too low in energy beside many of their compounds, so one that has been made can seem unstable, most of all where that element is among its competing phases.", "r²SCAN can give a metal moments that are too large, or that the real one lacks, and can choose the wrong order."], "caution": "Some of these results are doubtful; see the notes after them.", "values": {"sites": {"Co": {"Vzz_1e21_V_per_m2": -0.57, "asymmetry": 0.0, "Vzz_axis": "along c", "isotope": "59Co", "quadrupole_coupling_size_MHz": 5.78, "highest_NQR_line_MHz": 1.24}, "Ni": {"Vzz_1e21_V_per_m2": 2.36, "asymmetry": 0.0, "isotope": "61Ni", "quadrupole_coupling_size_MHz": 9.23, "highest_NQR_line_MHz": 4.61}, "Zn": {"Vzz_1e21_V_per_m2": -1.97, "asymmetry": 0.0, "isotope": "67Zn", "quadrupole_coupling_size_MHz": 5.81, "highest_NQR_line_MHz": 1.74}}}, "structure": {"cell": {"a": 3.786, "c": 6.649}, "sites": [["Co", "2a", 0, 0, 0], ["Ni", "2b", 0, 0, 0.5], ["Zn", "4d", 0, 0.5, 0.25]], "relaxed_in": "r²SCAN", "starting_structure": "a calculated one from the Open Quantum Materials Database"}, "ground_state": {"method": "r²SCAN", "program": "our DFT code", "energy_above_hull_meV_per_atom": 60, "magnetic_order": "antiferromagnetic"}, "notes_on_the_results": {"notes": ["At Co, a coarser mesh of k-points changes the gradient by 6%.", "By Löwdin's projections, Co's d orbitals hold 7.91 electrons, and dxy + dx²−y² − (dxz + dyz)/2 − dz² is −0.15, with z along the axis of Vzz. These counts move charge from anions to cations, so they compare only between sites with like neighbours, and to about 0.03 electron. A positive imbalance makes Vzz more positive, but uneven p orbitals, which aren't counted, often outweigh it.", "At Ni and Zn, a coarser mesh of k-points may change the gradient by up to a quarter, or by 0.04 × 10²¹ V/m² where it is small.", "The remaining notes are on the crystal's structure and ground state.", "The crystal's relaxation began in space group Fm-3m with 4 atoms in the primitive cell, and didn't keep that symmetry.", "The pattern of the opposed spins is in doubt, since the order that was lowest in rougher runs seems to lack a change of structure by which the ground state gained."]}, "run_times": {"this_property": ["Our DFT code, r²SCAN single point with electric field gradients, 2 runs (8 atoms, spin-polarised): 25 s (1,960 k-points) and 95 s (4,050 k-points) on 16 vCPUs (Intel Xeon).", "Our DFT code, r²SCAN single point (8 atoms, 968 k-points, spin-polarised): 44 s on 4 vCPUs (AMD EPYC).", "Together these used 35 vCPU-minutes."]}}